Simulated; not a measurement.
{"formula": "Sr3YSn6", "space_group": "R-3c", "property": "orbital make-up of the electronic states", "method": {"name": "r²SCAN, with Löwdin's projections of the states", "program": "our DFT code", "known_error": "In our tests on 61 crystals, our DFT code and VASP agreed within 0.05 eV on a centre and 1 point on a share nine times in ten, but another choice of orbitals often changes a share by 10 to 60% of itself, and typically moves a centre by 0.1 eV, or by 0.3 for an early metal's d and 0.7 for a metal's p."}, "notes": ["Our DFT code projects the states on free atoms' orbitals, made orthogonal by Löwdin's method, and our own script averages over energy, so counts and shares are approximate.", "A shell's centre is the mean energy of the middle 80% of its filled states, over all its element's atoms, and its marks are the means around their 10% and 90% points. Its count includes its share of the bonds, so a formally empty shell has one too.", "Energies are from the Fermi level, and states are counted down to −17 eV. A shell may have gaps between its marks, so its centre is a mean and needn't be a level. Weight in a distant band can pull a mark far out, and the centre too.", "Densities of states are of both spins, and are converged to about 5%, except beside narrow peaks and in dips. Those at the Fermi level are averaged over about 0.1 eV, so beside a steep edge they take in its tail.", "The rest of the states lies in shells that aren't named, such as most elements' outer s, or in no orbital, as between the atoms. Most metals' empty p shells aren't projected on, so their neighbours' counts and shares take in part of that weight.", "The empty d shell of Sr is projected on for the shares, and not for the counts.", "The d shells of Sr and Y are wide enough to take in part of the neighbours' states, so their weight in the filled states and at the Fermi level can be too high.", "These states are calculated without spin–orbit coupling, which would split Sn 5p."], "structure": {"cell": {"a": 13.051, "c": 12.844}, "sites": [["Sr", "18e", 0.4335, 0, 0.25], ["Y", "6b", 0, 0, 0], ["Sn", "36f", 0.0655, 0.2138, 0.3449]], "relaxed_in": "r²SCAN", "starting_structure": "a calculated one from the Alexandria database"}, "values": {"filled_shells": {"Y 4d": {"electrons_per_atom": 2.0, "centre_eV": -1.89, "lower_mark_eV": -6.1, "upper_mark_eV": -0.3}, "Sn 5s": {"electrons_per_atom": 1.5, "centre_eV": -7.25, "lower_mark_eV": -9.0, "upper_mark_eV": -4.3}, "Sn 5p": {"electrons_per_atom": 3.1, "centre_eV": -2.02, "lower_mark_eV": -5.3, "upper_mark_eV": -0.5}}, "states_at_the_fermi_level_per_eV_per_atom": 0.52, "mean_states_per_eV_per_atom_in_ranges_from_the_fermi_level": {"−1.5 to 0 eV": 0.58, "−0.3 to 0 eV": 0.46, "0 to 0.3 eV": 0.32, "0 to 1.5 eV": 0.47}, "shares_at_the_fermi_level_percent": {"Sn 5p": 59, "Sr 4d": 20, "Y 4d": 15, "Sn 5s": 2, "the rest": 3}, "states_at_the_fermi_level_per_eV_per_atom_of_its_element": {"Sr 4d": 0.35, "Y 4d": 0.78, "Sn 5s": 0.019, "Sn 5p": 0.51}}, "ground_state": {"method": "r²SCAN", "program": "our DFT code", "energy_above_hull_meV_per_atom": 69, "magnetic_order": "none"}, "notes_on_the_results": {"notes": ["Within 1.5 eV of the Fermi level the density of states, per eV and atom and averaged over about 0.1 eV, is highest (0.84) at −1.40 eV. Within 1.5 eV of the Fermi level it is lowest (0.18) at +0.30 eV."]}, "run_times": {"this_property": ["Our DFT code, r²SCAN single point with density of states, 2 runs (20 atoms, 5×5×5 k-mesh, 8×8×8 k-mesh for the density of states): 95 s to 1.8 min each on 16 vCPUs (Intel Xeon).", "Of these, the runs added for the analysis of the shells (methods run: r²SCAN) used 29 vCPU-minutes.", "Of these, the runs added for the analysis of the Fermi level (methods run: r²SCAN) used 25 vCPU-minutes.", "A calculation may also rest on runs that weren't added for it."]}}